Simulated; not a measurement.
{"formula": "VMo2CoP4", "space_group": "P-3m1", "property": "electron–phonon coupling and superconductivity", "method": {"name": "An attempt at harmonic phonons and their coupling to the electrons by linear response in r²SCAN, without spin–orbit coupling, and then at the isotropic Eliashberg equations, with an assumed μ* of 0.13, the conventional value (arXiv:cond-mat/9604124), which we take at the phonons' root mean square energy", "program": "dft", "known_error": "In our tests on 39 superconductors it gave 0.3 to 5.5 times the measured transition temperature, and typically 1.3 times, on 20 its λ was typically 1.5 times the value inferred from experiment, and a few metals that hardly superconduct, or don't, got transitions of up to 12 K."}, "notes": ["The remaining notes are on the crystal's structure and ground state.", "r²SCAN puts the magnetic metals Cr, Fe and Co too low in energy beside many of their compounds, so one that has been made can seem unstable, most of all where that element is among its competing phases.", "r²SCAN can give a metal moments that are too large, or that the real one lacks, and can choose the wrong order."], "caution": "Some of these results are doubtful; see the notes after them.", "structure": {"cell": {"a": 3.259, "c": 11.813}, "sites": [["V", "1a", 0, 0, 0], ["Mo", "2c", 0, 0, 0.2641], ["Co", "1b", 0, 0, 0.5], ["P", "2d", "1/3", "2/3", 0.1287], ["P", "2d", "1/3", "2/3", 0.3965]], "relaxed_in": "r²SCAN", "starting_structure": "a calculated one from the Open Quantum Materials Database"}, "values": {"electron_phonon_coupling_lambda": null, "superconducting_temperature_K": null}, "ground_state": {"method": "r²SCAN", "program": "dft", "energy_above_hull_meV_per_atom": 14, "magnetic_order": "antiferromagnetic"}, "notes_on_the_results": {"notes": ["No value is given. The ground state has moments, which a run in PBEsol didn't keep, and this calculation is of the crystal without them.", "The run's numbers follow all the same. They may be far off.", "The DFT code relaxed the crystal again in r²SCAN, where its volume is 0.7% smaller. Linear response gave its harmonic phonons and their coupling to the electrons, on a mesh that stands for a supercell 12 Å wide. The electrons' smearing of 0.4 eV, with which the phonons were calculated, can hide a weak charge-density wave. For the sums over the Fermi surface, the phonons and their coupling were interpolated onto a much denser mesh.", "Coupling: λ = 0.52, with 0.49 states per eV per atom at r²SCAN's Fermi level. The phonons that couple have a logarithmic mean of 20.6 meV and a root mean square of 27.5 meV, so λ⟨ω²⟩ = 392 meV². That product goes inversely as the mass of the atoms that move, so it weighs light atoms most, and compares the strength of scattering only between crystals of like masses. The highest phonon is 53.7 meV.", "Phonons under 22.0 meV give half of λ. By wavevector, the 32% of the zone that couples most strongly gives half. The three lowest of the 24 branches give 44%. By the atoms that move, V gives 0.06, Mo gives 0.14, Co gives 0.14 and P gives 0.18.", "Transition: the isotropic Eliashberg equations give 1.8 K with an assumed repulsion of μ* = 0.13 at the phonons' root mean square energy, 3.0 K with 0.10 and 0.96 K with 0.16. McMillan's formula gives 2.1 K, and Allen and Dynes's 2.2 K.", "The anisotropic equations, which let the gap vary over the Fermi surface as it can in a clean crystal, and follow the density of states away from the Fermi level, give 3.3 K. At a quarter of that temperature, the middle 90% of the states at the Fermi level have gaps of 0.18 to 0.73 meV, a spread of 149% of their mean.", "The coupling makes the electrons 1 + λ = 1.52 times as heavy, and with that their heat capacity over the temperature is γ = 14.13 mJ/(mol K²) per formula unit. The bands alone give a plasma energy of E = 3.6 eV and a Fermi speed of v = 0.37 × 10⁶ m/s, in the mean over directions. Without defects, the London penetration depth is then ħc√(1 + λ)/E = 68 nm. Mitrović's fit gives a superconducting gap of Δ = 0.272 meV for the isotropic transition, and so a coherence length of ħv/(πΔ(1 + λ)) = 186 nm.", "With an eighth of the points on the mesh for the Fermi surface, λ comes out 3% lower, and the transition 0.2 K lower. The full mesh's density of states is within 3% of the converged one. The phonons' own mesh wasn't refined. At q = (0, 0, 0.5) and q = (0.5, 0, 0.5) in the reciprocal axes of the cell that is given, where a distortion would double the primitive cell, the phonons are merely interpolated, so an instability there could be missed."]}, "run_times": {"this_property": ["r²SCAN single point, 2 runs (8 atoms): 7 s (98 k-points) and 19 s (972 k-points) on 4 vCPUs (Intel Xeon).", "r²SCAN relaxation (8 atoms, 450 k-points, 5 steps): 8 s on 16 vCPUs (Intel Xeon).", "r²SCAN DFPT electron–phonon coupling with its ground state, Boltzmann resistivity and Eliashberg equations (8 atoms, 432 k-points, 16-point q-mesh, 8,192-point fine k- and q-mesh): 12 min on 60 vCPUs (Intel Xeon).", "Together these used 12 vCPU-hours."]}}